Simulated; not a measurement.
{"material": "amorphous Ga₂O₃", "defect": "S in place of O", "method": "These results are calculated by density functional theory, in the hybrid HSE06 unless a key names another functional. The film is modelled by 6 periodic cells, with no surface, which were chosen from 8 for a low energy and a wide gap. First the learned potential PET-MAD-S 1.6 quenched them from the melt at about 50 K/ps, with springs to keep hot anions from pairing. r²SCAN then aged each by keeping whichever of over 100 local disturbances lowered it, and r²SCAN+rVV10 relaxed it to zero stress. Plain r²SCAN then relaxed its atoms once more. Each site is a random O atom of a cell. The film only relaxes about the defect, and isn't melted or annealed with it, so an impurity that was there during growth may be bonded otherwise. Our plane-wave PAW DFT code relaxed each charge at fixed volume and spin, first in r²SCAN (500 eV) from distorted starts and from the neighbouring charges' structures, and then in HSE06 (450 eV) from the best of those, at the k-point (¼, ¼, ¼), with Γ too for the band edges. Spin–orbit coupling and zero-point motion are left out. Charged cells have Kumagai and Oba's correction, and vertical levels that of Gake et al., both in our own code, with the film's dielectric constants from perturbation theory in r²SCAN, at Γ in one to three of its cells.", "known_error": "In our tests, mostly on vacancies, H and main-group guests in oxides and nitrides, a site's thermodynamic level in HSE06 moved by 0.05 eV in VASP at the same structures (root mean square), by 0.2 in a cell four times as large, and by 0.2 with 60% more starts, which moved a mean of six sites by 0.1. Most hardly moved, and a few by 1 eV or more. Those starts moved HSE06's vertical levels by 0.4 eV, and formation energies in both HSE06 and r²SCAN by 0.2, apart from two sites in Si₃N₄. Where we compared them, HSE06's gaps of such cells lay from about 1.5 eV under measured ones (SiO₂ and AlN) to about 1 over (Nb₂O₅), so whether a level near an edge is in a real film's gap isn't settled.", "check_against_measurements": "In HSE06, eleven vertical levels in amorphous oxides were 0.9 eV from measured absorption, photoemission and detrapping energies (root mean square), which misses our bar of 0.6, though an absorption also has the attraction that these leave out. The error in a change was 1.2 eV, against 2.1 for predicting none. HSE06's thermodynamic levels in two silicate glasses failed against redox potentials in melts: under 80% of pairs were in order, and changes were worse than predicting none. A melt compensates each charge and these cells don't, and the errors follow the defect's charge, by about 1 eV for each unit.", "definitions": "A level is the Fermi level at which two relaxed charges are equal in energy, whatever barrier lies between them. A vertical level keeps the atoms of its first charge, and has no attraction between electron and hole. Each method's edges are its own highest filled and lowest empty levels of the same cell with nothing added. They can be tail states, and they and the film's own traps can lie on the miscoordinated atoms that a fast quench leaves. U is the level at which a charge gains an electron less that at which it loses one. It is given only at sites where every carrier is on or beside the defect, so its mean needn't be the difference of the mean levels. A carrier counts as spread if under about half of it lies in a sphere of 15 atoms' volume. So small a cell can't hold a shallow, hydrogen-like state. A state with no unpaired electron is spin-restricted. Each method has its own state of each charge, which is the lowest that it found, except that one with a spread carrier has to be 0.7 eV lower to count, and one with a carrier trapped elsewhere 0.5 eV. Charges that weren't tried can be lower, as the film itself can trap further carriers. A bond is any contact within 0.45 Å of the covalent radii's sum that no third atom bridges at over 80°. Formation energies have the Fermi level at the method's own valence edge, and exchange atoms with orthorhombic S₈ and O₂ molecules. They leave out what the glass itself gained, where undoing the defect shows a gain.", "charges_tried": ["+2", "+1", "0", "−1"], "sites": 6, "levels": [{"charges": "+2/+1", "above_valence_edge_in_hse06_ev": {"mean": 2.63, "standard_deviation": 0.68, "sites": 6}, "below_conduction_edge_in_hse06_ev": {"mean": 1.12, "standard_deviation": 0.68, "sites": 6}, "above_valence_edge_by_site_in_hse06_ev": [2.72, 1.59, 2.86, 3.39, 3.16, 2.04], "above_valence_edge_in_r2scan_ev": {"mean": 1.56, "standard_deviation": 0.68, "sites": 6}}, {"charges": "+1/0", "above_valence_edge_in_hse06_ev": {"mean": 1.23, "standard_deviation": 0.53, "sites": 6}, "below_conduction_edge_in_hse06_ev": {"mean": 2.52, "standard_deviation": 0.53, "sites": 6}, "above_valence_edge_by_site_in_hse06_ev": [1.51, 0.53, 0.93, 1.86, 1.7, 0.87], "above_valence_edge_in_r2scan_ev": {"mean": 0.5, "standard_deviation": 0.5, "sites": 6}}, {"charges": "0/−1", "above_valence_edge_in_hse06_ev": {"mean": 4.05, "sites": 1}, "below_conduction_edge_in_hse06_ev": {"mean": -0.19, "sites": 1}, "above_valence_edge_by_site_in_hse06_ev": [4.05, null, null, null, null, null], "above_valence_edge_in_r2scan_ev": {"mean": 3.08, "sites": 1}, "notes_on_hse06": ["At 5 of the 6 sites there is no value, as a carrier is spread over the cell at charge −1.", "At 1 of the 6 sites it lies above the conduction edge, so charge −1 is at best metastable.", "At 1 of the 6 sites a carrier lies mainly on the film's atoms beyond the defect's first neighbours at charge −1, in a trap that the film has anyway or that the defect made."]}, {"charges": "+2/0", "above_valence_edge_in_hse06_ev": {"mean": 1.93, "standard_deviation": 0.59, "sites": 6}, "below_conduction_edge_in_hse06_ev": {"mean": 1.82, "standard_deviation": 0.59, "sites": 6}, "above_valence_edge_by_site_in_hse06_ev": [2.12, 1.06, 1.9, 2.62, 2.43, 1.46], "above_valence_edge_in_r2scan_ev": {"mean": 1.03, "standard_deviation": 0.58, "sites": 6}}], "vertical_levels": [{"from_charge": "+1", "to_charge": "+2", "above_valence_edge_in_hse06_ev": {"mean": 0.1, "standard_deviation": 0.4, "sites": 2}, "below_conduction_edge_in_hse06_ev": {"mean": 3.67, "standard_deviation": 0.54, "sites": 2}, "above_valence_edge_by_site_in_hse06_ev": [-0.19, null, null, 0.39, null, null], "notes_on_hse06": ["At 1 of the 6 sites it lies within the valence band.", "At 4 of the 6 sites there is no value, as a carrier lay away from the defect, the orbital nearest the gap wasn't the defect's, the changed state wasn't found on it, or a calculation failed. The mean leaves such sites out."]}, {"from_charge": "+1", "to_charge": "0", "above_valence_edge_in_hse06_ev": {"mean": 2.79, "standard_deviation": 0.7, "sites": 6}, "below_conduction_edge_in_hse06_ev": {"mean": 0.96, "standard_deviation": 0.7, "sites": 6}, "above_valence_edge_by_site_in_hse06_ev": [3.21, 1.82, 2.2, 3.57, 3.35, 2.6]}, {"from_charge": "0", "to_charge": "+1", "above_valence_edge_in_hse06_ev": {"mean": 0.14, "standard_deviation": 0.32, "sites": 4}, "below_conduction_edge_in_hse06_ev": {"mean": 3.61, "standard_deviation": 0.34, "sites": 4}, "above_valence_edge_by_site_in_hse06_ev": [0.19, -0.28, null, 0.5, 0.16, null], "notes_on_hse06": ["At 1 of the 6 sites it lies within the valence band.", "At 2 of the 6 sites there is no value, as a carrier lay away from the defect, the orbital nearest the gap wasn't the defect's, the changed state wasn't found on it, or a calculation failed. The mean leaves such sites out."]}], "u_by_charge_in_hse06_ev": {"+1": {"mean": -1.39, "standard_deviation": 0.32, "sites": 6}}, "states_in_hse06": [{"charge": "+2", "sites_by_where_its_carriers_lie": {"on or beside the defect": 6}, "sites_where_it_is_the_lowest_of_the_charges_tried_somewhere_in_the_gap": 6, "sites_by_unpaired_electrons": {"0": 6}, "sites_with_a_new_bond_between_anions": {"O–S": 6}, "bonds_of_the_added_S": {"Ga": {"mean_number": 2.2, "mean_length_angstrom": 2.43}, "O": {"mean_number": 1.0, "mean_length_angstrom": 1.67}}, "formation_energy_in_r2scan_ev": {"mean": 1.01, "standard_deviation": 1.0, "sites": 6}}, {"charge": "+1", "sites_by_where_its_carriers_lie": {"on or beside the defect": 6}, "sites_where_it_is_the_lowest_of_the_charges_tried_somewhere_in_the_gap": 0, "sites_by_unpaired_electrons": {"1": 6}, "sites_by_element_with_most_spin": {"S": 6}, "spin_on_the_added_S_where_the_state_has_unpaired_electrons": {"mean": 0.61, "standard_deviation": 0.11, "sites": 6}, "bonds_of_the_added_S": {"Ga": {"mean_number": 3.0, "mean_length_angstrom": 2.43}}, "formation_energy_in_r2scan_ev": {"mean": 2.56, "standard_deviation": 0.39, "sites": 6}}, {"charge": "0", "sites_where_it_is_the_lowest_of_the_charges_tried_somewhere_in_the_gap": 6, "sites_by_unpaired_electrons": {"0": 6}, "bonds_of_the_added_S": {"Ga": {"mean_number": 3.3, "mean_length_angstrom": 2.33}}, "formation_energy_in_r2scan_ev": {"mean": 3.06, "standard_deviation": 0.4, "sites": 6}}, {"charge": "−1", "sites_by_where_its_carriers_lie": {"some spread over the cell": 5, "some trapped elsewhere in the film": 1}, "sites_where_it_is_the_lowest_of_the_charges_tried_somewhere_in_the_gap": 0, "sites_by_unpaired_electrons": {"1": 1}, "sites_by_element_with_most_spin": {"Ga": 1}, "spin_on_the_added_S_where_the_state_has_unpaired_electrons": {"mean": 0.0, "sites": 1}, "bonds_of_the_added_S": {"Ga": {"mean_number": 4.0, "mean_length_angstrom": 2.43}}, "formation_energy_in_r2scan_ev": {"mean": 6.67, "sites": 1}}], "film": {"cells": 6, "atoms_in_a_cell": {"Ga": 42, "O": 63}, "atoms_of_all_its_cells_by_number_of_bonds_in_r2scan": {"Ga": {"4": 111, "5": 120, "6": 21}, "O": {"2": 10, "3": 322, "4": 46}}, "density_in_r2scan_rvv10_g_per_cm3": 5.35, "static_dielectric_constant_in_r2scan": 11.3, "electronic_dielectric_constant_in_r2scan": 3.55, "gap_in_hse06_ev": 3.75, "gap_in_r2scan_ev": 2.55, "cells_found_to_trap_one_hole_stably_with_nothing_added_in_hse06": "6 of 6", "level_of_that_hole_above_valence_edge_in_hse06_ev": {"mean": 0.84, "standard_deviation": 0.19, "sites": 6}, "cells_found_to_trap_one_electron_stably_with_nothing_added_in_hse06": "0 of 6"}, "run_times": ["a batch of r²SCAN relaxations in our DFT code, 109 runs (105 atoms): 14 to 849 s each on 16 vCPUs (AMD EPYC).", "a batch of r²SCAN single points in our DFT code, 6 runs (105 atoms): 9 to 13 s each on 16 vCPUs (AMD EPYC).", "a batch of HSE06 relaxations in our DFT code, 38 runs (2 to 105 atoms): 22 to 961 s each on 16 vCPUs (AMD EPYC).", "a batch of HSE06 single points in our DFT code, 12 runs (105 atoms): 29 to 568 s each on 16 vCPUs (AMD EPYC)."]}